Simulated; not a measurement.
{"formula": "BiFeVO5", "space_group": "P-1", "property": "a calculation that gave no result", "of": {"calculation": "the dielectric response"}, "method": {"name": "the dielectric response, for the crystal as relaxed in r²SCAN+U (U = 2.5 eV on Fe and 1 eV on V)", "program": "dft"}, "notes": ["Perturbation theory here doesn't take r²SCAN+U with spin. So this calculation moves atoms for the vibrations and the Born charges, and takes the electronic permittivity from HSE06, or failing that from PBEsol. It also repeats the whole in PBEsol, for comparison.", "The remaining notes are on the crystal's structure and ground state.", "In our tests on oxides, the gap in r²SCAN with a U missed measured ones by 0.5 eV on average, and was about as often too wide as too narrow.", "r²SCAN+U can choose the wrong magnetic order, or give one to a crystal that really has none."], "structure": {"cell": {"a": 5.26, "b": 6.953, "c": 6.965, "alpha": 109.37, "beta": 108.09, "gamma": 96.9}, "sites": [["Bi", "2i", 0.0951, 0.2581, 0.0282], ["Fe", "2i", 0.3283, 0.8682, 0.733], ["V", "2i", 0.3423, 0.3152, 0.612], ["O", "2i", 0.0812, 0.2775, 0.3674], ["O", "2i", 0.2296, 0.1567, 0.7318], ["O", "2i", 0.2705, 0.0067, 0.0584], ["O", "2i", 0.3765, 0.7442, 0.4307], ["O", "2i", 0.4333, 0.578, 0.787]], "relaxed_in": "r²SCAN+U (U = 2.5 eV on Fe and 1 eV on V)", "starting_structure": "a calculated one from the Open Quantum Materials Database"}, "ground_state": {"method": "r²SCAN+U", "program": "dft", "energy_above_hull_meV_per_atom": 0, "magnetic_order": "antiferromagnetic"}, "notes_on_the_results": {"notes": ["It was stopped before it finished."]}, "run_times": {"this_calculation": ["r²SCAN+U finite-difference Γ-point phonons with their ground state, unfinished (32 atoms, 48 k-points, spin-polarised): 5.3 h on 16 vCPUs (Intel Xeon)."]}}